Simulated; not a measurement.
{"formula": "CuCr5S8", "space_group": "F-43m", "property": "electric field gradients and quadrupole couplings", "method": {"name": "r²SCAN", "program": "dft", "known_error": "In our tests on 74 crystals, none a known magnet or with a U, 83 quadrupole couplings lay typically 10% from the measured ones, but small ones can be far off, and in four salts with nearly degenerate d orbitals Fe's Mössbauer splittings were mostly 1.6 to 3 times too large."}, "notes": ["The gradients are for atoms at rest. Vzz is the tensor's principal value of largest size. A coupling is the size of eQVzz/h, for the isotope's tabulated quadrupole moment Q (Stone, IAEA, INDC(NDS)-0833, 2021). A site's number counts its element's sites in the structure's order.", "The gradients are those of the magnetic state, whose order, uneven filling of the orbitals or slight distortion can give a site a gradient or an asymmetry that the structure's symmetry forbids. Where it makes a site's atoms differ, the largest is given. An NQR line leaves out the hyperfine field of that order, which would split it.", "The remaining notes are on the crystal's structure and ground state.", "Without a U, r²SCAN can turn an insulating sulfide or selenide with moments into a metal, as r²SCAN did GaV₄S₈ in our tests, though most such metals had no gap in HSE06 either.", "r²SCAN can give a metal moments that are too large, or that the real one lacks, and can choose the wrong order.", "r²SCAN's large moments on Cr made several metals' volumes over 5% too large in our tests."], "caution": "The crystal's structure or ground state is in some doubt; see the notes after the results.", "structure": {"cell": {"a": 9.95}, "sites": [["Cu", "4a", 0, 0, 0], ["Cr", "4c", 0.25, 0.25, 0.25], ["Cr", "16e", 0.6277, 0.6277, 0.6277], ["S", "16e", 0.3841, 0.3841, 0.3841], ["S", "16e", 0.8673, 0.8673, 0.8673]], "relaxed_in": "r²SCAN", "starting_structure": "a calculated one, made by putting other elements into a structure from the Materials Project or the Crystallography Open Database and relaxing it with the learned potential PET-OMat"}, "values": {"sites": {"Cu": {"Vzz_1e21_V_per_m2": 0.0}, "Cr1": {"Vzz_1e21_V_per_m2": 0.0}, "Cr2": {"Vzz_1e21_V_per_m2": -0.87, "asymmetry": 0.0, "isotope": "53Cr", "quadrupole_coupling_size_MHz": 3.17, "highest_NQR_line_MHz": 1.59}, "S1": {"Vzz_1e21_V_per_m2": 1.63, "asymmetry": 0.0, "Vzz_axis": "along ⟨111⟩ (towards a neighbouring Cr)", "isotope": "33S", "quadrupole_coupling_size_MHz": 2.74, "highest_NQR_line_MHz": 1.37}, "S2": {"Vzz_1e21_V_per_m2": 1.3, "asymmetry": 0.0, "Vzz_axis": "along ⟨111⟩ (towards a neighbouring Cu)", "isotope": "33S", "quadrupole_coupling_size_MHz": 2.18, "highest_NQR_line_MHz": 1.09}}}, "ground_state": {"method": "r²SCAN", "program": "dft", "energy_above_hull_meV_per_atom": 15, "magnetic_order": "ferromagnetic"}, "notes_on_the_results": {"notes": ["By Löwdin's projections, S1's p orbital along the axis of Vzz holds 1.55 electrons, and the two across it 1.59 each on average; S2's p orbital along the axis of Vzz holds 1.59 electrons, and the two across it 1.57 each on average. These counts move charge from anions to cations, so they compare only between sites with like neighbours, and to about 0.03 electron. In our tests an imbalance of under 0.2 electron followed the gradient poorly.", "At Cr2, a coarser mesh of k-points may change the gradient by up to a quarter, or by 0.04 × 10²¹ V/m² where it is small.", "The remaining notes are on the crystal's structure and ground state.", "The Cr ions lie on a symmetry axis and, by a rough count from the net moment, may have their d level partly filled, and no run started from a Jahn–Teller distortion that alternates from ion to ion. So r²SCAN could have missed a gap that needs such a distortion, or an order of the orbitals or charges.", "The ground state's Fermi level lies about 0.6 eV below a gap of about 0.4 eV, with 2 holes between them for every 14 atoms."]}, "run_times": {"this_property": ["r²SCAN single point with electric field gradients (14 atoms, 9×9×9 k-mesh, spin-polarised): 36 s on 16 vCPUs (AMD EPYC).", "r²SCAN single point with electric field gradients (14 atoms, 7×7×7 k-mesh, spin-polarised): 62 s on 4 vCPUs (AMD EPYC).", "r²SCAN single point (14 atoms, 8×8×8 k-mesh, spin-polarised): 30 s on 16 vCPUs (AMD EPYC).", "Together these used 22 vCPU-minutes."]}}